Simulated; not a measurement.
{"material": "rutile TiO₂, as a (101) film at −0.5% biaxial strain", "wanted": "its permittivity, soft modes and gap, as a capacitor's dielectric", "series": ["rutile TiO₂, as a (hkl) film at −0.5% biaxial strain: the film's plane changes", "rutile TiO₂, as a (101) film under biaxial strain: the strain changes"], "method": "Plane-wave PAW DFT in VASP 6.6.1 (a patched build, r10), at 0 K and without spin, in a neutral periodic cell, Ti₈O₁₆. It has a cutoff of 600 eV, mostly the GW potentials, a correction for Pulay stress, and 16 k-points, moved a quarter of a step off Γ. The learned potential PET-MAD searched for distortions from 33 shaken starts, and PBEsol relaxed its lowest minimum. Each functional relaxed the atoms and the lattice itself, and went on downhill wherever a vibration at Γ was unstable, alone or with a strain, whose stiffness was taken from the learned potential. So only distortions with this cell's period were tried. The film is a bulk cell with no surfaces, which can stretch and shear out of its plane. Its strain is counted from the stress-free cell's lattice in the same functional, made tetragonal at its own volume, and is positive in tension. Force constants are by central differences: along all 69 directions in PBEsol, and along the soft and polar ones (13 in r²SCAN+rVV10 and 13 in the LDA) in the others, with PBEsol's between the rest. Optical permittivities and Born charges are by perturbation theory, which VASP doesn't have for meta-GGAs. So each permittivity that is labelled r²SCAN+rVV10 has that functional's structure and forces, but PBEsol's optical part and Born charges on that structure. For fields of 1 MV/cm, the atoms are relaxed at fixed strain under the field's forces on their zero-field Born charges, with the symmetry that the field leaves. Gaps are on a finer mesh through Γ. A hybrid's is for the r²SCAN+rVV10 structure, as PBEsol's gap there plus the hybrid's change from it on a coarse mesh. The dielectric-dependent hybrid is PBE0 with its share of exact exchange set to 1 over PBEsol's mean optical permittivity there. G₀W₀'s gap is likewise PBEsol's plus its change, from PBEsol's orbitals in the primitive cell, with full-frequency screening and the basis extrapolated from cutoffs of 250 and 400 eV.", "definitions": "Permittivities are relative and at fixed strain, for one domain with classical ions at 0 K, and have no part from moving walls, hopping defects or carriers. a, b and c are the conventional axes of the ideal rutile structure, as this cell deforms them. Where it shears them, values along a, b and c are along the three perpendicular directions that lie nearest to them. A mean is a third of the trace. A numerical range is for every force constant being 0.1 eV/Å² stiffer or softer, and a permittivity is given as over a value where a direction that carries a dipole is too flat to resolve. The permittivity between two fields is the change in electric displacement over the change in field, each applied to the relaxed cell. An axis's soft mode is the lowest transverse vibration that gives at least a tenth of the ions' permittivity along it, or else the one that gives most. Where several give about a tenth, a slight change in the forces can change which that is. Even with no strain, a film's plane can split equal vibrations, and so their share. A negative frequency is an imaginary one. A polar distortion is one that allows a polarisation which the ions on their ideal sites wouldn't, and may be only a dopant's off-centring. Shifts are from the nearest ideal sites, less the anions' mean shift. Their polarisation has no part from the electrons, and includes that of the atoms that move around a dopant or vacancy, which isn't ferroelectricity. Space groups hold within 0.012 Å, and coordinations are Hoppe's effective ones. A cell's framework is the bonds of the cations on Ti's sites, up to 1.3 times each one's mean length. The cell counts as its phase while it keeps most of the ideal framework's bonds, gains few others, and keeps roughly its shape, so it may be tilted, distorted, or rebuilt around a dopant.", "known_errors": ["Against measurements, where the first method is judged by marks that were set beforehand. In these checks alone, a cell with any polar distortion counts as having a 1/ε of 0, since none of the measured crystals is ferroelectric.", "1/ε of rutile, anatase, SnO₂ and GeO₂ at room temperature, in r²SCAN+rVV10, PBEsol and the LDA: 7 values are off by a mean 27%, 31% and 21%, or with signs −23%, −31% and −19% (mark 20%). That misses.", "1/ε of rutile, titanates and BaZrO₃ under 50 K, in r²SCAN+rVV10, PBEsol and the LDA: 6 values are off by a mean 32%, 49% and 31%, or with signs −27%, −49% and −2.7% (mark 20%). That misses.", "1/ε between undoped oxides or their axes, in r²SCAN+rVV10, PBEsol and the LDA: 20 changes are off by 23%, 24% and 26% of their mean size (mark 50%); the sign is right in 20, 20 and 20 of 20 (mark 80%). That passes. Scored again afterwards, with each polar cell's own permittivity: 20 changes are off by 24%, 26% and 26% of their mean size; the sign is right in 20, 19 and 20 of 20.", "Anatase's soft mode under strain, with no measurement on strained rutile, in r²SCAN+rVV10, PBEsol and the LDA: 3 changes are off by 113%, 121% and 62% of their mean size (mark 50%); the sign is right in 3, 3 and 3 of 3 (mark 100%). That misses.", "SrTiO₃'s permittivity between ±1 MV/cm at room temperature, from a fit that is probably extrapolated, and which of two directions in rutile a field lowers more, in r²SCAN+rVV10, PBEsol and the LDA: 1 value is off by 39%, 54% and 17%, or with signs 39%, 54% and 17% (mark 30%); the sign is right in 1, 1 and 1 of 1 (mark 100%). That misses.", "Undoped oxides' soft modes at room temperature, in r²SCAN+rVV10, PBEsol and the LDA: 11 values are off by a mean 17%, 27% and 15%, or with signs −14%, −27% and −9% (mark 15%). That misses.", "Lattice constants from rutile to RuO₂, IrO₂ and SnO₂, in r²SCAN+rVV10, PBEsol and the LDA: 6 changes are off by 10%, 17% and 16% of their mean size (mark 20%); the sign is right in 6, 6 and 6 of 6 (mark 100%). That passes.", "Undoped oxides' lattice constants at room temperature, in r²SCAN+rVV10, PBEsol and the LDA: 12 values are off by a mean 0.2%, 0.3% and 1.2%, or with signs −0.2%, −0.3% and −1.2% (mark 0.5%). That passes.", "Undoped oxides' optical permittivity, which for the first method is PBEsol's on its structure, in r²SCAN+rVV10, PBEsol and the LDA: 7 values are off by a mean 15%, 16% and 15%, or with signs 15%, 16% and 15% (mark 10%). That misses.", "Undoped oxides' gaps, mostly optical ones, in HSE06, the dielectric-dependent hybrid, r²SCAN+rVV10, PBEsol and the LDA: 18 values are off by a mean 8%, 6%, 29%, 42% and 40%, or with signs −2.6%, 3.0%, −29%, −42% and −40% (mark 10%); 11 changes are off by 38%, 20%, 38%, 48% and 43% of their mean size (mark 50%); the sign is right in 10, 11, 10, 9 and 10 of 11 (mark 80%). That passes.", "Undoped rutile TiO₂ is much too soft here. Its permittivity in r²SCAN+rVV10 is about 270 along a and 440 along c, against a measured 90 and 167 at room temperature, and 115 and 251 at 4 K (Samara and Peercy). So it probably turns polar too readily with strain or dopants. In PBEsol even the stress-free crystal distorts, by its vibration at (½, ½, ¼), which the real one doesn't.", "A ferroelectric cell's permittivity is that of one frozen domain. So a dopant or strain that makes it more polar can lower it here, and yet raise it at room temperature, by bringing the Curie point nearer. No such permittivity has a check against measurements.", "A finer k-mesh moved a soft mode's force constant by up to 0.1 eV/Å² in rutile, anatase and SrTiO₃, which is about 3% of a permittivity of 100, and 30% of one of 1,000. Equivalent axes can differ by as much. Four cases were repeated whole on finer meshes, which moved their gaps by under 1%.", "In the first 63 repeats in Quantum ESPRESSO, with other potentials, PBEsol's 1/ε differed by a median 3%. Soft crystals differed more: KTaO₃'s permittivity was about 330 here and 2,500 there, and BaO's 109 and 75.", "The learned potential slightly favours polar forms. Of the first 135 cells that were searched again from another seed, two ended lower, by 1 and 4 meV per formula unit. "], "doubts": ["Some of these results are doubtful; see the notes after them."], "static_permittivity_normal_to_the_film": {"r²SCAN+rVV10": 352, "PBEsol": 890, "LDA": 271}, "static_permittivity_along_a_b_c": {"r²SCAN+rVV10": [233, 223, 357], "PBEsol": [370, 335, 930], "LDA": [179, 173, 283]}, "mean_static_permittivity": {"r²SCAN+rVV10": 271, "PBEsol": 550, "LDA": 212}, "principal_static_permittivities": {"r²SCAN+rVV10": [223, 223, 366], "PBEsol": [335, 340, 960], "LDA": [173, 175, 287]}, "optical_permittivity_along_a_b_c": {"PBEsol on the r²SCAN+rVV10 structure": [7.44, 7.43, 8.82], "PBEsol": [7.39, 7.38, 8.82], "LDA": [7.48, 7.46, 8.84]}, "normal to the film": {"static_permittivity's_numerical_range": {"r²SCAN+rVV10": [329, 380], "PBEsol": [750, 1100], "LDA": [258, 287]}, "permittivity_between_fields_of_±1_MV_per_cm": {"r²SCAN+rVV10": 261, "PBEsol": 346, "LDA": 228}, "polarisation_gained_in_each_field_uC_per_cm2": {"r²SCAN+rVV10": [23.02, 23.02], "PBEsol": [30.57, 30.57], "LDA": [20.1, 20.1]}, "energy_stored_in_each_field_J_per_cm3": {"r²SCAN+rVV10": [10.02, 10.02], "PBEsol": [10.64, 10.64], "LDA": [9.17, 9.17]}}, "soft_mode_along_a_b_c_per_cm": {"r²SCAN+rVV10": [112, 123, 112], "PBEsol": [70, 100, 70], "LDA": [130, 138, 130]}, "its_share_of_the_ions'_permittivity": {"r²SCAN+rVV10": [0.49, 0.96, 0.63], "PBEsol": [0.22, 0.94, 0.94], "LDA": [0.48, 0.95, 0.6]}, "the_cell's_lowest_and_highest_optical_vibration_per_cm": {"PBEsol": [13, 802]}, "gap_eV": {"r²SCAN+rVV10": 2.21, "PBEsol": 1.86, "LDA": 1.84, "HSE06": 3.41, "dielectric-dependent hybrid": 3.01, "G₀W₀": 3.55}, "dielectric-dependent_hybrid's_share_of_exact_exchange": 0.127, "space_group": {"r²SCAN+rVV10": "P2_1/c", "PBEsol": "P2_1/c", "LDA": "P2_1/c"}, "a_b_c_A": {"r²SCAN+rVV10": [4.573, 4.561, 2.954], "PBEsol": [4.581, 4.57, 2.942], "LDA": [4.541, 4.529, 2.923]}, "angles_deg": {"r²SCAN+rVV10": [90.0, 89.5, 90.0], "PBEsol": [90.0, 89.6, 90.0], "LDA": [90.0, 89.5, 90.0]}, "volume_per_formula_unit_A3": {"r²SCAN+rVV10": 30.8, "PBEsol": 30.8, "LDA": 30.05}, "mean_polar_shift_of_Ti_along_a_b_c_A": {"r²SCAN+rVV10": [0.0, 0.0, 0.0], "PBEsol": [0.0, 0.0, 0.0], "LDA": [0.0, 0.0, 0.0]}, "as_a_film": {"normal_along_a_b_c": [0.54, 0.0, 0.84], "mean_stress_in_the_plane_GPa": {"r²SCAN+rVV10": -2.1, "PBEsol": -1.8, "LDA": -2.0}, "energy_over_the_stress-free_cell_meV_per_formula_unit": {"r²SCAN+rVV10": 1.9, "PBEsol": 1.7, "LDA": 1.8}}, "what_explains_them_in_r²SCAN+rVV10": {"by_element": {"Ti": {"mean_bond_A": 1.951, "shortest_bond_A": 1.942, "coordination": 6.0, "largest_shift_A": 0.0, "mean_PBEsol_born_charge_along_a_b_c_e": [6.34, 6.32, 7.63]}, "O": {"largest_shift_A": 0.01, "mean_PBEsol_born_charge_along_a_b_c_e": [-3.17, -3.16, -3.81]}}, "framework's_bonds": {"ideal": 48, "lost": 0, "new": 0}, "valence_edge": {"over_the_mean_potential_at_the_oxygen_cores_eV": 122.8, "elements'_shares": {"O": 0.97}}, "conduction_edge": {"over_the_mean_potential_at_the_oxygen_cores_eV": 125.01, "elements'_shares": {"Ti": 0.97}}}, "changes": {"from": "rutile TiO₂, as a (101) film at 0% biaxial strain", "1000 over the static permittivity normal to the film": {"r²SCAN+rVV10": 0.2, "PBEsol": -0.3, "LDA": 0.3, "methods_agree_on_the_sign": "too close to tell"}, "1000 over the mean static permittivity": {"r²SCAN+rVV10": 0.6, "PBEsol": -0.3, "LDA": 0.6, "methods_agree_on_the_sign": "too close to tell"}, "the permittivity between fields of ±1 MV/cm normal to the film": {"r²SCAN+rVV10": -12.0, "PBEsol": -20.0, "LDA": -10.0, "methods_agree_on_the_sign": "yes"}, "the gap, in eV": {"r²SCAN+rVV10": 0.0, "PBEsol": -0.01, "LDA": 0.0, "HSE06": 0.01, "dielectric-dependent hybrid": 0.01, "methods_agree_on_the_sign": "too close to tell"}}, "r²SCAN+rVV10_structure": {"cell_A": [[4.573, 4.561, 0.018], [4.573, -4.561, 0.018], [-4.596, 0.0, -5.926]], "fractional_positions": {"Ti": "0.3750 0.8750 0.7500; 0.1250 0.6250 0.2500; 0.8750 0.3750 0.7500; 0.2500 0.2500 0.5000; 0.6250 0.1250 0.2500; 0.0000 0.0000 0.0000; 0.7500 0.7500 0.5000; 0.5000 0.5000 0.0000", "O": "0.3754 0.1789 0.7494; 0.3746 0.5711 0.7506; 0.0539 0.7504 0.4994; 0.4461 0.7496 0.5006; 0.1246 0.3211 0.2506; 0.1254 0.9289 0.2494; 0.1961 0.4996 0.0006; 0.8746 0.0711 0.7506; 0.8754 0.6789 0.7494; 0.5539 0.2504 0.4994; 0.9461 0.2496 0.5006; 0.6254 0.4289 0.2494; 0.3039 0.0004 0.9994; 0.6961 0.9996 0.0006; 0.6246 0.8211 0.2506; 0.8039 0.5004 0.9994"}}, "notes_on_the_results": {"doubts": ["The functionals differ more than twofold on the static permittivity normal to the film.", "In PBEsol a vibration is so flat that the space group, and the directions of any tilts or polarisation, aren't settled."]}, "run_times": ["a search with the learned potential PET-MAD, 2 runs (24 atoms): 63 to 92 s each on 16 vCPUs (AMD EPYC).", "PBEsol relaxation in VASP, 6 runs (24 atoms): 299 to 577 s each on 16 vCPUs (AMD EPYC, Intel Xeon).", "PBEsol forces on displaced atoms in VASP, 10 runs (24 atoms): 512 to 931 s each on 16 vCPUs (AMD EPYC, Intel Xeon).", "r²SCAN+rVV10 relaxation in VASP, 2 runs (24 atoms): 835 to 1,492 s each on 16 vCPUs (AMD EPYC, Intel Xeon).", "PBEsol permittivity and Born charges by perturbation theory in VASP, 3 runs (24 atoms): 1,074 to 1,226 s each on 16 vCPUs (AMD EPYC).", "r²SCAN+rVV10 forces on displaced atoms in VASP, 5 runs (24 atoms): 730 to 989 s each on 16 vCPUs (AMD EPYC, Intel Xeon).", "r²SCAN+rVV10 relaxation under constant forces in VASP, 2 runs (24 atoms): 730 to 1,212 s each on 16 vCPUs (AMD EPYC, Intel Xeon).", "r²SCAN+rVV10 levels on a fine mesh in VASP (24 atoms): 324 s on 16 vCPUs (Intel Xeon).", "PBEsol relaxation under constant forces in VASP (24 atoms): 409 s on 16 vCPUs (AMD EPYC).", "PBEsol levels on a fine mesh in VASP, 3 runs (24 atoms): 197 to 295 s each on 16 vCPUs (AMD EPYC).", "LDA relaxation in VASP, 2 runs (24 atoms): 221 to 877 s each on 16 vCPUs (AMD EPYC).", "LDA forces on displaced atoms in VASP, 2 runs (24 atoms): 286 to 598 s each on 16 vCPUs (AMD EPYC, Intel Xeon).", "LDA permittivity and Born charges by perturbation theory in VASP (24 atoms): 989 s on 16 vCPUs (AMD EPYC).", "LDA relaxation under constant forces in VASP (24 atoms): 200 s on 16 vCPUs (Intel Xeon).", "LDA levels on a fine mesh in VASP (24 atoms): 283 s on 16 vCPUs (AMD EPYC).", "HSE06 single point in VASP, 2 runs (24 atoms): 644 to 667 s each on 32 vCPUs (AMD EPYC, Intel Xeon).", "dielectric-dependent hybrid single point in VASP (24 atoms): 375 s on 32 vCPUs (Intel Xeon).", "PBEsol levels corrected by G₀W₀ in VASP (6 atoms): 1,319 s on 32 vCPUs (AMD EPYC)."]}